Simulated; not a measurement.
{"formula": "SiC", "space_group": "R3m", "property": "relaxed structure and formation energy", "method": {"name": "r²SCAN", "program": "our DFT code", "known_error": "On alloys and other crystals with few anions or none in our tests, it missed measured formation enthalpies by 0.05 eV per atom and volumes by 1.5% on average."}, "notes": ["A learned potential took the relaxation's first steps, and DFT finished it. No distortion of lower symmetry was looked for, except any that an order of spins or orbitals brings, so the crystal may be unstable against one.", "The hull is built from a list of measured and predicted phases of these elements, in the same method. Most of those were relaxed by a learned potential and then loosely by DFT, which in a few left the potential's cell as it was.", "A label such as Si1 counts that element's sites, in the structure's order.", "The formation energy is relative to diamond Si and graphite.", "The list of phases keeps few compounds that are far from stable, so others may well be bound, and the lowest mixture would then be lower.", "The gap in r²SCAN is typically 20 to 30% too narrow, by our tests."], "caution": "Some of these results are doubtful; see the notes after them.", "structure": {"cell": {"a": 3.078, "c": 219.052}, "sites": [["Si", "3a", 0, 0, 0], ["Si", "3a", 0, 0, 0.023], ["Si", "3a", 0, 0, 0.046], ["Si", "3a", 0, 0, 0.092], ["Si", "3a", 0, 0, 0.115], ["Si", "3a", 0, 0, 0.1609], ["Si", "3a", 0, 0, 0.1839], ["Si", "3a", 0, 0, 0.2299], ["Si", "3a", 0, 0, 0.2529], ["Si", "3a", 0, 0, 0.2989], ["Si", "3a", 0, 0, 0.3219], ["Si", "3a", 0, 0, 0.3678], ["Si", "3a", 0, 0, 0.4023], ["Si", "3a", 0, 0, 0.4368], ["Si", "3a", 0, 0, 0.4713], ["Si", "3a", 0, 0, 0.5058], ["Si", "3a", 0, 0, 0.5402], ["Si", "3a", 0, 0, 0.5747], ["Si", "3a", 0, 0, 0.6092], ["Si", "3a", 0, 0, 0.6437], ["Si", "3a", 0, 0, 0.6782], ["Si", "3a", 0, 0, 0.7241], ["Si", "3a", 0, 0, 0.7471], ["Si", "3a", 0, 0, 0.7931], ["Si", "3a", 0, 0, 0.8161], ["Si", "3a", 0, 0, 0.8621], ["Si", "3a", 0, 0, 0.8851], ["Si", "3a", 0, 0, 0.931], ["Si", "3a", 0, 0, 0.954], ["C", "3a", 0, 0, 0.0086], ["C", "3a", 0, 0, 0.0316], ["C", "3a", 0, 0, 0.0546], ["C", "3a", 0, 0, 0.1006], ["C", "3a", 0, 0, 0.1236], ["C", "3a", 0, 0, 0.1695], ["C", "3a", 0, 0, 0.1925], ["C", "3a", 0, 0, 0.2385], ["C", "3a", 0, 0, 0.2615], ["C", "3a", 0, 0, 0.3075], ["C", "3a", 0, 0, 0.3305], ["C", "3a", 0, 0, 0.3765], ["C", "3a", 0, 0, 0.411], ["C", "3a", 0, 0, 0.4454], ["C", "3a", 0, 0, 0.4799], ["C", "3a", 0, 0, 0.5144], ["C", "3a", 0, 0, 0.5489], ["C", "3a", 0, 0, 0.5834], ["C", "3a", 0, 0, 0.6179], ["C", "3a", 0, 0, 0.6523], ["C", "3a", 0, 0, 0.6868], ["C", "3a", 0, 0, 0.7328], ["C", "3a", 0, 0, 0.7558], ["C", "3a", 0, 0, 0.8017], ["C", "3a", 0, 0, 0.8247], ["C", "3a", 0, 0, 0.8707], ["C", "3a", 0, 0, 0.8937], ["C", "3a", 0, 0, 0.9397], ["C", "3a", 0, 0, 0.9627]], "relaxed_in": "r²SCAN", "before_relaxation": {"source": "a calculated one from the Materials Project", "space_group": "R3m", "cell": {"a": 3.098, "c": 219.695}, "sites": [["Si", "3a", 0, 0, 0], ["Si", "3a", 0, 0, 0.023], ["Si", "3a", 0, 0, 0.046], ["Si", "3a", 0, 0, 0.092], ["Si", "3a", 0, 0, 0.115], ["Si", "3a", 0, 0, 0.1609], ["Si", "3a", 0, 0, 0.1839], ["Si", "3a", 0, 0, 0.2299], ["Si", "3a", 0, 0, 0.2529], ["Si", "3a", 0, 0, 0.2989], ["Si", "3a", 0, 0, 0.3219], ["Si", "3a", 0, 0, 0.3678], ["Si", "3a", 0, 0, 0.4023], ["Si", "3a", 0, 0, 0.4368], ["Si", "3a", 0, 0, 0.4713], ["Si", "3a", 0, 0, 0.5058], ["Si", "3a", 0, 0, 0.5402], ["Si", "3a", 0, 0, 0.5747], ["Si", "3a", 0, 0, 0.6092], ["Si", "3a", 0, 0, 0.6437], ["Si", "3a", 0, 0, 0.6782], ["Si", "3a", 0, 0, 0.7241], ["Si", "3a", 0, 0, 0.7471], ["Si", "3a", 0, 0, 0.7931], ["Si", "3a", 0, 0, 0.8161], ["Si", "3a", 0, 0, 0.8621], ["Si", "3a", 0, 0, 0.8851], ["Si", "3a", 0, 0, 0.931], ["Si", "3a", 0, 0, 0.954], ["C", "3a", 0, 0, 0.0086], ["C", "3a", 0, 0, 0.0316], ["C", "3a", 0, 0, 0.0546], ["C", "3a", 0, 0, 0.1006], ["C", "3a", 0, 0, 0.1236], ["C", "3a", 0, 0, 0.1696], ["C", "3a", 0, 0, 0.1926], ["C", "3a", 0, 0, 0.2385], ["C", "3a", 0, 0, 0.2615], ["C", "3a", 0, 0, 0.3075], ["C", "3a", 0, 0, 0.3305], ["C", "3a", 0, 0, 0.3765], ["C", "3a", 0, 0, 0.411], ["C", "3a", 0, 0, 0.4454], ["C", "3a", 0, 0, 0.4799], ["C", "3a", 0, 0, 0.5144], ["C", "3a", 0, 0, 0.5489], ["C", "3a", 0, 0, 0.5834], ["C", "3a", 0, 0, 0.6179], ["C", "3a", 0, 0, 0.6523], ["C", "3a", 0, 0, 0.6868], ["C", "3a", 0, 0, 0.7328], ["C", "3a", 0, 0, 0.7558], ["C", "3a", 0, 0, 0.8017], ["C", "3a", 0, 0, 0.8247], ["C", "3a", 0, 0, 0.8707], ["C", "3a", 0, 0, 0.8937], ["C", "3a", 0, 0, 0.9397], ["C", "3a", 0, 0, 0.9627]]}}, "values": {"formation_energy_eV_per_atom": -0.3, "energy_above_hull_meV_per_atom": 0, "cohesive_energy_eV_per_atom": 6.44, "band_gap_eV": 2.36, "gap_is_direct": false, "least_direct_gap_eV": 3.52, "density_g_per_cm3": 3.22, "volume_Å3_per_atom": 10.33, "magnetic_order": "none", "dimensions_of_bonding": 3, "is_polar": true, "nearest_neighbours_Å": {"Si–C": 1.88}, "neighbours": {"Si1, Si2, Si3, Si4, Si5, Si6, Si7, Si8, Si9, Si10, Si11, Si12, Si13, Si14, Si15, Si16, Si17, Si18, Si19, Si20, Si21, Si22, Si23, Si24, Si25, Si26, Si27, Si28 and Si29": "4 C at 1.88 to 1.89 Å [SiC₄ tetrahedron]", "C1, C2, C3, C4, C5, C6, C7, C8, C9, C10, C11, C12, C13, C14, C15, C16, C17, C18, C19, C20, C21, C22, C23, C24, C25, C26, C27, C28 and C29": "4 Si at 1.88 to 1.89 Å"}, "shortest_distances_of_other_pairs_Å": {"Si–Si": 3.08}, "lowest_mixture_of_other_formulas": [{"formula": "C", "share_of_atoms": 0.5}, {"formula": "Si", "share_of_atoms": 0.5}], "energy_above_that_mixture_meV_per_atom": -300}, "measured": ["Measured on SiC (6-layer polytype, P63mc): band gap 3.02 eV (an indirect gap, less the exciton's binding energy, at 4.2 K, by photoluminescence).", "Measured on SiC (2H, P63mc): band gap 3.33 eV.", "Measured on SiC (4H, P63mc): band gap 3.25 eV (300 K).", "Measured on SiC (phase not stated): cohesive energy 1185 kJ/mol, or 6.141 eV per atom.", "Measured on SiC (phase not stated): cohesive energy 6.15 eV per atom.", "Measured on SiC (phase not stated): cohesive energy 283 kcal/mol (heat of vaporization).", "Measured on SiC (mixed 4H and 6H, P63mc): density 3.21 g/cm³ (ceramic, sintered with 1.5 wt% C added, about 0.6 wt% O in powder).", "Measured on SiC (alpha, wurtzite, P63mc): density 3.21 g/cm³ (300 K).", "Measured on SiC (phase not stated): density 3.2 g/cm³ (fibre).", "Measured on SiC (phase not stated): formation enthalpy -65.3 kJ/mol (298 K, marked uncertain).", "Measured on SiC (phase not stated): formation enthalpy -62.76 kJ/mol, or -0.32523 eV/atom (298 K).", "Measured on SiC (cubic, beta, F-43m): formation enthalpy -65.3 kJ/mol (298.15 K).", "Measured on SiC (cubic, F-43m): smallest direct gap 6.0 eV (300 K).", "Measured on SiC (3C, F-43m): smallest direct gap 6.0 eV (298 K).", "Measured on SiC (3C, F-43m): smallest direct gap 5.8 eV (X5v-X1c critical point transition, assigned with band calculation, reflectivity).", "Measured: volume 10.34 Å³/atom (diffraction).", "Measured: volume 10.36 Å³/atom (diffraction)."], "notes_on_the_results": {"notes": ["Another structure of this formula, a measured one (COD 9010158) in space group P6_3mc, is level with the crystal, and has nearly the same volume.", "Another structure of this formula is level with the crystal within the error of its estimate. The estimate rests on a stored DFT result in VASP's r²SCAN, shifted by a fit to the scale of our DFT code's r²SCAN. Only the shift depends on a structure that a learned potential relaxed.", "No moments survive from a start with parallel spins.", "The band gap is indirect, from Γ to the zone-boundary point k = (0, 0.5, 1). The least direct gap lies at the zone-boundary point k = (0.5, 0, 0.5). Here k is in the reciprocal axes of the conventional cell."]}, "run_times": {"relaxation_and_ground_state": ["The learned potential PET-MAD, first guess at the structure, which DFT may not use (58 atoms): 16 s on 4 vCPUs (Intel Xeon).", "Our DFT code, r²SCAN single point, 2 runs (58 atoms): 49 s (169 k-points) and 86 s (64 k-points, spin-polarised) on 16 vCPUs (AMD EPYC).", "Our DFT code, r²SCAN relaxation (58 atoms, 64 k-points, 6 steps): 68 s on 16 vCPUs (AMD EPYC).", "Our DFT code, r²SCAN single point with band energies, 2 runs (58 atoms, 64 k-points): 44 s (bands at 30 k-points) and 69 s (bands at 28 k-points) on 16 vCPUs (AMD EPYC).", "Together these used 85 vCPU-minutes."]}}